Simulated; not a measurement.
{"formula": "CuFeI2Br2", "space_group": "P1", "property": "band gap", "method": {"name": "HSE06, without phonons or spin–orbit coupling, but for the values that name the coupling", "program": "dft", "known_error": "In our tests on 44 magnetic insulators of 3d metals, HSE06 missed the measured gap, mostly an edge of absorption, by 0.7 eV on average, and was usually too wide."}, "notes": ["Whether the gap is direct is judged in the zone of the magnetic cell, which is twice as large as the crystal's primitive cell and folds its bands.", "That is with the moments along c, and is only an estimate, since a magnet's band edges may be other states in the two methods.", "The remaining notes are on the crystal's structure and ground state.", "r²SCAN binds monovalent Cu in halides too weakly against divalent Cu and the metal, by 0.3 to 0.5 eV for each Cu atom in our tests against measurement. So it makes the real CuCl, CuBr and CuI unstable, and halides with less Cu too stable.", "r²SCAN+U+rVV10 can choose the wrong magnetic order, or give one to a crystal that really has none."], "structure": {"cell": {"a": 5.838, "b": 5.832, "c": 6.836, "alpha": 114.19, "beta": 114.25, "gamma": 90.28}, "sites": [["Cu", "1a", 0, 0, 0], ["Fe", "1a", 0.2287, 0.7586, 0.5], ["I", "1a", 0.3775, 0.3873, 0.248], ["I", "1a", 0.6162, 0.1379, 0.7495], ["Br", "1a", 0.1214, 0.6379, 0.7499], ["Br", "1a", 0.8781, 0.8746, 0.2491]], "relaxed_in": "r²SCAN+U+rVV10 (U = 2.5 eV on Fe)", "starting_structure": "a calculated one from the Open Quantum Materials Database"}, "values": {"band_gap_eV": 1.85, "gap_type": "indirect", "least_direct_gap_eV": 1.94, "band_gap_with_spin_orbit_eV": 1.78, "sizes_of_the_largest_moments_within_atomic_spheres_μB": {"Fe": 3.86, "I": 0.12, "Br": 0.11}}, "ground_state": {"method": "r²SCAN+U+rVV10", "program": "dft", "energy_above_hull_meV_per_atom": 108, "band_gap_eV": 0.91, "band_gap_with_spin_orbit_eV": 0.84, "magnetic_order": "antiferromagnetic"}, "notes_on_the_results": {"notes": ["The gap with spin–orbit coupling is HSE06's, less the 0.07 eV that the coupling takes from the gap in r²SCAN+U+rVV10 on this structure."]}, "run_times": {"this_property": ["HSE06 single point with band energies (12 atoms, 18 k-points, bands at 9 k-points, spin-polarised): 91 s on 16 vCPUs (Intel Xeon)."]}}